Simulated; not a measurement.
{"formula": "(H3O)2ZrF6", "space_group": "C2/c", "property": "band gap under pressure", "method": {"name": "r²SCAN+rVV10, from cells of slightly less and more volume with the shape and atoms relaxed, at 0 K", "program": "dft", "known_error": "In our tests of r²SCAN on nine mostly stiff crystals without moments, the gap's dE/d ln V was on average 1.0 eV from the measured one and its dE/dP 7 meV per GPa, though a soft crystal's error per GPa can be many times that."}, "notes": ["Its molecules, chains or layers are only weakly bound to one another, so the modulus, and any slope per GPa, is rough.", "The remaining notes are on the crystal's structure and ground state.", "The gap in r²SCAN+rVV10 is typically 20 to 30% too narrow, by our tests."], "caution": "Some of these results are doubtful; see the notes after them.", "structure": {"cell": {"a": 6.892, "b": 12.484, "c": 6.662, "beta": 109.51}, "sites": [["Zr", "4e", 0, 0.0498, 0.25], ["O", "8f", 0.0688, 0.3227, 0.0011], ["H", "8f", 0.0846, 0.3184, 0.573], ["H", "8f", 0.1164, 0.2693, 0.1207], ["H", "8f", 0.1147, 0.3979, 0.0547], ["F", "8f", 0.0078, 0.0916, 0.5563], ["F", "8f", 0.1883, 0.1906, 0.3042], ["F", "8f", 0.2018, 0.5009, 0.1401]], "relaxed_in": "r²SCAN+rVV10", "starting_structure": "a calculated one from the Materials Project"}, "values": {"gap_slope_with_pressure_meV_per_GPa": null, "gap_slope_with_log_volume_eV": null, "least_direct_gap_slope_with_log_volume_eV": null, "hydrostatic_bulk_modulus_GPa": 33.3}, "ground_state": {"method": "r²SCAN+rVV10", "program": "dft", "energy_above_hull_meV_per_atom": 0, "band_gap_eV": 7.11, "magnetic_order": "none"}, "notes_on_the_results": {"notes": ["With 2% less and more volume (steps of 0.02 in ln V), and the shape and atoms relaxed, the pressure changes by +0.70 and −0.63 GPa, which is a bulk modulus of 33.3 GPa. Each 1% of volume changes a by 0.79%, b by 0.27% and c by 0.21%, and the angles too.", "The r²SCAN+rVV10 gap changes by +4 meV when squeezed and by −25 meV when stretched. Those make no single slope. The squeezed side alone gives a dE/d ln V of −0.22 eV and the stretched side −1.24, and neither counts as a result.", "The least direct gap changes by +10 meV when squeezed and by −21 meV when stretched. Those make no single slope. The squeezed side alone gives a dE/d ln V of −0.52 eV and the stretched side −1.04, and neither counts as a result."]}, "run_times": {"this_property": ["r²SCAN+rVV10 relaxation in a fixed cell, 7 runs (30 atoms, 135 k-points): from 15 s (1 step) to 29 s (6 steps) on 16 vCPUs (AMD EPYC), summing to 2.9 min.", "r²SCAN+rVV10 single point with band energies, 3 runs (30 atoms, 36 k-points, bands at 47 k-points): 9 to 10 s each on 16 vCPUs (AMD EPYC), summing to 28 s.", "Together these used 54 vCPU-minutes."]}}